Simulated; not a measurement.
{"formula": "NdB6", "space_group": "Pm-3m", "property": "relaxed structure and ground state", "method": {"name": "optB86b-vdW", "program": "VASP 6.6.1", "in_general": "The crystal is relaxed with density functional theory in VASP, a plane-wave PAW code, using optB86b-vdW, a nonlocal van der Waals functional, with spin. DFT starts from a learned potential's guess (PET-MAD or PET-OMat) where that lies near the starting structure, and from the starting structure too where the guess goes far. A few collinear magnetic orders are tried wherever a moment survives, and the relaxation keeps the starting symmetry unless such an order lowers it. All this is at 0 K, for perfectly ordered crystals, without zero-point energy, spin–orbit coupling or a Hubbard U. VASP gives the energies, forces and stresses, and our own optimiser moves the atoms and the cell, with the stress corrected for the finite cutoff.", "caveats": ["Holding 4f in the core can leave false steps in formation energy against La and Lu, which keep it in the valence. We haven't measured them in optB86b-vdW. A frozen 4f shell overstates the lanthanides' contraction. In our r²SCAN tests against measured cells, insulators' volumes were typically 2% too large with Pr or Nd and 1 to 2% too small with Dy to Tm, against 0.5% too large with Y, La or Lu.", "Our PAW files hold the 4f electrons of Nd in the core, as those of a trivalent ion, so its 4f moments and levels are left out unless a method treats that shell by name."]}, "notes": ["Nd is calculated as trivalent, with its 4f electrons held in the core, so their moment and levels are left out.", "Holding 4f in the core can leave false steps in formation energy against La and Lu, which keep it in the valence. We haven't measured them in optB86b-vdW. A frozen 4f shell overstates the lanthanides' contraction. In our r²SCAN tests against measured cells, insulators' volumes were typically 2% too large with Pr or Nd and 1 to 2% too small with Dy to Tm, against 0.5% too large with Y, La or Lu."], "values": {"volume_Å3_per_atom": 10.05, "density_g_per_cm3": 4.94, "formation_energy_eV_per_atom": -0.488, "band_gap_eV": 0.0, "magnetic_order_without_4f_moments": "none"}, "structure": {"cell": {"a": 4.128}, "sites": [["Nd", "1a", 0, 0, 0], ["B", "6f", 0.1992, 0.5, 0.5]], "relaxed_in": "optB86b-vdW", "starting_structure": "a measured one from the Crystallography Open Database", "before_relaxation": {"space_group": "Pm-3m", "cell": {"a": 4.128}, "sites": [["Nd", "1a", 0, 0, 0], ["B", "6f", 0.207, 0.5, 0.5]]}}, "measured": ["Measured at an unlisted temperature: a = 4.128 Å (Blum and Bertaut, Acta Crystallographica 7, 81, 1954; COD 2311004). The relaxed volume is the same. In the measured cell, the relaxed fractional coordinates put every atom within 0.04 Å of its measured place."], "notes_on_the_results": {"notes": ["Relaxed NdB₆: space group Pm-3m, 7 atoms in the primitive cell, 10.05 Å³ per atom, 4.94 g/cm³", "Neighbours: Nd has 24 B at 3.03 Å. B has 5 B (1 at 1.64 and 4 at 1.76 Å) and 4 Nd at 3.03 Å.", "Formation energy: −0.488 eV per atom, from double hcp Nd (space group P6_3/mmc) and α-rhombohedral B (space group R-3m).", "Magnetism: no moments survive from a start with parallel spins. Nd's 4f moment is left out, since its 4f electrons are held in the core.", "Band gap (optB86b-vdW): none, so it is a metal. The density of states at the Fermi level, averaged over about 0.1 eV, is 0.11 per eV per atom."]}, "run_times": {"this_calculation": ["VASP, optB86b-vdW single point, 2 runs (7 atoms): 18 s (686 k-points) and 21 s (5×5×5 k-mesh, spin-polarised, light settings) on 16 vCPUs (AMD EPYC).", "The learned potential PET-OMat, finite-difference Hessian to precondition DFT's relaxation (7 atoms): 13 s on 4 vCPUs (AMD EPYC).", "VASP, optB86b-vdW relaxation (7 atoms, 7×7×7 k-mesh, 3 steps): 32 s on 16 vCPUs (AMD EPYC).", "VASP, optB86b-vdW single point with band energies (7 atoms, 686 k-points, bands at 78 k-points): 29 s on 16 vCPUs (AMD EPYC).", "Together these used 28 vCPU-minutes."]}}